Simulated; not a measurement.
{"formula": "Sr2Ru5Ga9", "space_group": "I4/mmm", "property": "Mössbauer parameters", "of": {"nucleus": "99Ru"}, "method": {"name": "r²SCAN", "program": "dft", "known_error": "In our tests its isomer shifts missed 11 measured ones by 0.06 mm/s on average, of a range of 1.9."}, "notes": ["The parameters are for atoms at rest. Velocities are for the γ ray of 89.4 keV. The coupling is eQVzz, for the excited level's tabulated quadrupole moment Q of +231 mb (Stone, IAEA, INDC(NDS)-0833, 2021). A site's number counts its element's sites in the structure's order.", "The isomer shift is against Ru metal, from the density at the nucleus by a straight line that is fitted to the measured shifts of 11 sites. Four of those are complex ions, which we calculated in salts of our own choice. We haven't compared this nucleus's calculated couplings with measured ones."], "structure": {"cell": {"a": 6.226, "c": 13.618}, "sites": [["Sr", "4c", 0, 0.5, 0], ["Ru", "2a", 0, 0, 0], ["Ru", "4d", 0, 0.5, 0.25], ["Ru", "4e", 0, 0, 0.3221], ["Ga", "2b", 0, 0, 0.5], ["Ga", "16m", 0.2073, 0.2073, 0.1532]], "relaxed_in": "r²SCAN", "starting_structure": "a calculated one, made by putting other elements into a structure from the Materials Project or the Crystallography Open Database and relaxing it with the learned potential PET-OMat"}, "values": {"sites": {"Ru1": {"isomer_shift_mm_per_s": -0.44, "quadrupole_coupling_mm_per_s": -0.16, "Vzz_1e21_V_per_m2": -2.09, "asymmetry": 0, "Vzz_axis": "along c"}, "Ru2": {"isomer_shift_mm_per_s": -0.56, "quadrupole_coupling_mm_per_s": -0.22, "Vzz_1e21_V_per_m2": -2.88, "asymmetry": 0, "Vzz_axis": "along c"}, "Ru3": {"isomer_shift_mm_per_s": -0.67, "quadrupole_coupling_mm_per_s": -0.36, "Vzz_1e21_V_per_m2": -4.68, "asymmetry": 0, "Vzz_axis": "along c (towards a neighbouring Ga)"}}, "mean_isomer_shift_mm_per_s": -0.58}, "ground_state": {"method": "r²SCAN", "program": "dft", "energy_above_hull_meV_per_atom": 50, "magnetic_order": "none"}, "notes_on_the_results": {"notes": ["By Löwdin's projections, Ru1's d orbitals hold 7.48 electrons, and dxy + dx²−y² − (dxz + dyz)/2 − dz² is +0.16, with z along the axis of Vzz; Ru2's d orbitals hold 7.54 electrons, and dxy + dx²−y² − (dxz + dyz)/2 − dz² is −0.20, with z along the axis of Vzz; Ru3's d orbitals hold 7.46 electrons, and dxy + dx²−y² − (dxz + dyz)/2 − dz² is −0.20, with z along the axis of Vzz. These counts move charge from anions to cations, so they compare only between sites with like neighbours, and to about 0.03 electron. A positive imbalance makes Vzz more positive, but uneven p orbitals, which aren't counted, often outweigh it."]}, "run_times": {"this_property": ["r²SCAN single point with electric field gradients (16 atoms, 800 k-points): 14 s on 16 vCPUs (AMD EPYC).", "r²SCAN single point with electric field gradients (16 atoms, 392 k-points): 72 s on 4 vCPUs (Intel Xeon).", "r²SCAN single point (16 atoms, 392 k-points): 60 s on 4 vCPUs (Intel Xeon).", "Together these used 13 vCPU-minutes."]}}